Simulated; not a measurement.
{"material": "amorphous SiO₂/largely crystalline HfO₂ with an oxide layer of 50% Ce and 50% Mg", "family": "dipole layers between amorphous silica and largely crystalline hafnia", "design": {"dopant": "Ce", "codopant": "Mg", "share": 50}, "added_cations_1e14_per_cm2": {"Ce": 3.63, "Mg": 3.63}, "method": "Learned potentials made this structure. NEP89 quenched the two films, and PET-MAD relaxed them, and then, with every mass set to 25 u, melted the middle of the stack at 5000 K, held it at 3200 K for 4.5 ps, cooled it to 1400 K in 9 ps and then to 100 K, and relaxed it. r²SCAN at 500 eV (PAW, Γ point, dipole correction) then relaxed it for up to 12 steps, towards 0.12 eV/Å. Atoms tagged 0 stayed where the potentials put them, and those tagged 2 moved as one body. The undoped stacks' and crystalline oxides' values were calculated beforehand in the DFT code, with the same PAW files. A threshold shift is the vacuum step of a blank, which is the same stack with a layer of HfO₂, less this stack's.", "check_against_measurements": "This method missed its check: for six elements, differences between mean shifts were 0.32 V off, where 0.25 was allowed and predicting no change gives 0.44. That supports a large change's direction, and not its size. The other quantities are unchecked. No measured shift was compared for Ce.", "limits": "There is no silicon channel, gate metal or fixed charge, and the layer was put at the interface by hand. The potentials have no explicit long-range electrostatics. PET-MAD's energies favour large dipoles more than r²SCAN's do, so it probably exaggerates differences between layers. The slab's free faces can set its gap. The melt's height is fixed by an assumed volume for each oxide, which the added thickness mostly repeats.", "note": "This is one small glass. Its step scatters from glass to glass by 0.6 to 1.2 V, depending on the layer, so only the mean of many is a prediction. A state's shares are as the DFT code divides it among the atoms, and another division would give other shares.", "zero_of_the_shifts": "The blank only adds HfO₂ to HfO₂, which should shift nothing, yet its vacuum step lies 0.26 ± 0.05 V from that of the stack with no layer, for an unknown cause. So the zero of these shifts is unsure by about that much, and those from the blank were mostly more negative than the measured ones.", "threshold_shift_of_all_cells_V": {"mean": -0.422, "standard_error": 0.064, "cells": 125, "mean_from_the_stack_with_no_layer": -0.147}, "r2SCAN": {"vacuum_step_hafnia_less_silica_eV": -1.128, "slab_gap_eV": 1.464, "highest_filled_state_shares": {"O": 0.92, "Si": 0.0, "Hf": 0.03, "Mg": 0.0, "Ce": 0.05}, "lowest_empty_state_shares": {"O": 0.04, "Si": 0.0, "Hf": 0.0, "Mg": 0.0, "Ce": 0.96}, "threshold_shift_V": -0.498, "largest_force_left_eV_per_angstrom": 0.089, "dopants": {"Ce": {"effective_coordination_number": 4.98, "oxygen_bond_angstrom": 2.24, "share_of_its_oxygens_on_Si": 0.15, "share_of_its_oxygens_on_Hf": 0.85}, "Mg": {"effective_coordination_number": 4.38, "oxygen_bond_angstrom": 2.01, "share_of_its_oxygens_on_Si": 0.36, "share_of_its_oxygens_on_Hf": 0.64}}, "Si_O_Si_bridges": 44, "oxygens_on_one_Si": 8, "O_O_bonds": 0}, "structure_from_the_learned_potentials": {"cell_angstrom": [10.5, 10.5, 29.0], "elements": "O Si O O O O O O O O O O O Si Si Si O O Si Si O O O O Si Si O Si Si O Si O Si O O O O Si O Si Si O O O Si O O O O O Si O O O O O O O Si O Si O Si O O Si Si Si Si O O O O Hf O O O Hf O O O Hf O O Hf O O Hf Hf O O Hf O O O O Hf O O O O Hf Hf O Hf O Hf Hf O Hf O O O Hf O O Hf O O Hf O O O Hf Hf O Hf O O O O Hf Hf O O Hf O O O O O Hf O O O Mg O Mg Ce O O O Ce O O Ce O Mg Mg O O O O Ce", "tags": "10011000111011110011001000001110011011000111110101101001111000011100110012112122211122112221111112212122222121121222112122112111221221122111222111111111111111111111", "positions_angstrom": [[7.457, 8.876, 11.978], [8.002, 7.991, 6.213], [7.133, 3.147, 7.584], [7.989, 6.534, 9.645], [1.281, 6.125, 11.045], [8.863, 3.274, 5.676], [6.727, 7.056, 5.826], [1.797, 2.548, 8.663], [10.11, 4.762, 12.71], [5.594, 7.174, 12.329], [9.177, 2.136, 17.867], [3.029, 1.208, 6.749], [9.952, 10.032, 12.257], [5.776, 8.806, 12.174], [9.765, 3.382, 11.868], [0.461, 8.038, 14.599], [7.755, 9.486, 5.551], [6.931, 1.698, 5.327], [5.118, 5.66, 11.832], [2.044, 0.124, 14.275], [6.109, 5.636, 7.959], [7.339, 0.576, 7.687], [10.38, 3.491, 10.367], [2.779, 5.827, 8.565], [5.842, 5.8, 6.372], [6.678, 1.872, 8.454], [9.803, 2.257, 8.132], [6.895, 0.259, 6.129], [4.364, 8.746, 9.585], [0.214, 7.312, 13.144], [0.893, 5.911, 12.641], [10.271, 7.116, 8.344], [10.006, 3.238, 6.813], [3.449, 0.736, 14.786], [6.12, 1.359, 12.349], [5.298, 10.439, 6.131], [6.091, 5.261, 10.599], [7.229, 1.864, 11.39], [10.113, 4.796, 7.259], [2.876, 5.554, 6.965], [8.895, 7.682, 9.002], [6.779, 2.395, 9.94], [8.195, 3.079, 11.955], [4.91, 9.461, 10.969], [8.695, 9.7, 11.278], [0.046, 2.148, 12.579], [8.03, 8.326, 7.798], [3.69, 5.765, 11.107], [1.516, 6.285, 6.38], [1.898, 0.314, 12.637], [0.517, 0.73, 11.927], [4.183, 9.732, 8.297], [8.192, 0.642, 10.832], [0.881, 2.665, 6.164], [4.234, 6.1, 6.241], [9.265, 8.805, 10.078], [1.819, 5.42, 13.847], [2.949, 8.008, 9.922], [2.62, 6.413, 10.106], [3.01, 3.944, 6.771], [10.464, 6.344, 6.92], [6.355, 4.455, 5.557], [4.367, 0.51, 7.334], [0.769, 6.998, 15.815], [0.567, 0.962, 10.307], [6.412, 6.261, 9.389], [2.219, 2.569, 7.083], [7.271, 3.165, 5.971], [0.368, 2.289, 9.378], [5.525, 7.63, 9.364], [9.401, 7.14, 5.914], [5.075, 1.674, 8.237], [5.959, 1.5, 17.92], [9.211, 10.139, 23.245], [1.775, 9.036, 14.593], [2.677, 9.879, 18.1], [5.711, 8.676, 21.852], [7.402, 2.054, 16.423], [2.211, 0.898, 21.665], [2.212, 3.424, 21.853], [7.462, 0.933, 23.621], [5.682, 6.886, 19.59], [9.277, 4.742, 17.136], [6.486, 4.017, 16.883], [7.46, 7.557, 22.141], [3.96, 6.183, 23.613], [2.517, 7.131, 17.833], [0.336, 3.492, 18.079], [2.212, 10.141, 23.246], [3.962, 8.991, 23.673], [9.209, 0.893, 21.662], [9.141, 6.171, 19.525], [7.307, 5.233, 19.099], [5.556, 6.55, 17.669], [1.826, 2.038, 17.774], [6.908, 8.117, 16.282], [9.767, 4.482, 15.138], [3.962, 0.933, 23.616], [2.212, 8.674, 21.854], [9.617, 8.9, 14.886], [5.712, 6.15, 21.66], [2.325, 5.618, 16.035], [3.961, 2.308, 22.146], [9.211, 3.419, 21.857], [5.712, 4.892, 23.242], [7.458, 3.743, 23.671], [3.96, 7.559, 22.143], [7.432, 5.919, 16.887], [7.46, 8.991, 23.668], [5.973, 0.366, 19.55], [7.518, 7.505, 20.139], [0.463, 3.74, 23.671], [0.197, 4.86, 19.559], [5.712, 10.142, 23.245], [9.213, 8.67, 21.854], [0.459, 6.181, 23.622], [9.428, 0.796, 19.384], [4.294, 4.968, 19.575], [9.215, 6.143, 21.661], [2.224, 0.943, 19.363], [2.206, 6.147, 21.663], [3.962, 3.742, 23.671], [8.745, 6.232, 15.096], [2.345, 5.924, 19.508], [0.461, 7.554, 22.147], [7.267, 2.14, 20.064], [5.362, 4.176, 14.93], [0.944, 0.984, 15.091], [0.462, 8.99, 23.673], [7.461, 6.184, 23.613], [5.12, 4.589, 12.994], [2.211, 4.891, 23.245], [7.46, 2.306, 22.147], [0.547, 7.319, 19.915], [2.078, 4.725, 17.913], [0.462, 2.305, 22.145], [5.711, 3.425, 21.851], [3.8, 7.398, 20.104], [4.087, 1.764, 19.926], [0.48, 2.204, 19.934], [5.714, 0.899, 21.664], [9.212, 4.89, 23.245], [0.459, 0.931, 23.617], [0.605, 10.163, 19.732], [3.567, 3.98, 15.667], [8.032, 9.192, 17.497], [0.922, 3.818, 15.947], [2.346, 2.31, 15.879], [4.345, 8.347, 16.916], [3.769, 6.963, 15.582], [6.377, 5.893, 15.092], [5.434, 9.025, 18.769], [7.54, 7.839, 14.384], [9.858, 10.068, 17.557], [7.8, 0.203, 16.021], [0.811, 8.632, 18.111], [5.614, 9.346, 13.677], [9.741, 0.252, 15.662], [5.259, 0.805, 13.943], [5.954, 2.277, 15.015], [8.92, 7.329, 17.916], [7.791, 10.14, 19.263], [8.702, 2.901, 15.078], [5.74, 3.546, 19.059]]}, "structure_after_r2SCAN": {"cell_angstrom": [10.5, 10.5, 29.0], "elements": "O Si O O O O O O O O O O O Si Si Si O O Si Si O O O O Si Si O Si Si O Si O Si O O O O Si O Si Si O O O Si O O O O O Si O O O O O O O Si O Si O Si O O Si Si Si Si O O O O Hf O O O Hf O O O Hf O O Hf O O Hf Hf O O Hf O O O O Hf O O O O Hf Hf O Hf O Hf Hf O Hf O O O Hf O O Hf O O Hf O O O Hf Hf O Hf O O O O Hf Hf O O Hf O O O O O Hf O O O Mg O Mg Ce O O O Ce O O Ce O Mg Mg O O O O Ce", "tags": "10011000111011110011001000001110011011000111110101101001111000011100110012112122211122112221111112212122222121121222112122112111221221122111222111111111111111111111", "positions_angstrom": [[7.474, 8.939, 11.918], [8.002, 7.991, 6.213], [7.133, 3.147, 7.584], [7.98, 6.557, 9.669], [1.279, 6.108, 10.978], [8.863, 3.274, 5.676], [6.727, 7.056, 5.826], [1.797, 2.548, 8.663], [10.183, 4.75, 12.702], [5.674, 7.193, 12.292], [9.319, 2.211, 17.737], [3.029, 1.208, 6.749], [9.969, 10.041, 12.248], [5.802, 8.833, 12.141], [9.81, 3.37, 11.868], [0.526, 8.027, 14.53], [7.755, 9.486, 5.551], [6.931, 1.698, 5.327], [5.138, 5.692, 11.806], [2.122, 0.11, 14.211], [6.109, 5.636, 7.959], [7.339, 0.576, 7.687], [10.4, 3.482, 10.361], [2.779, 5.827, 8.565], [5.842, 5.8, 6.372], [6.678, 1.872, 8.454], [9.803, 2.257, 8.132], [6.895, 0.259, 6.129], [4.355, 8.752, 9.579], [0.271, 7.309, 13.077], [0.952, 5.906, 12.578], [10.271, 7.116, 8.344], [10.006, 3.238, 6.813], [3.535, 0.709, 14.71], [6.217, 1.288, 12.314], [5.298, 10.439, 6.131], [6.072, 5.255, 10.564], [7.291, 1.872, 11.358], [10.113, 4.796, 7.259], [2.876, 5.554, 6.965], [8.895, 7.682, 9.002], [6.782, 2.408, 9.935], [8.236, 3.087, 11.946], [4.894, 9.468, 10.964], [8.736, 9.738, 11.233], [0.101, 2.135, 12.562], [8.03, 8.326, 7.798], [3.696, 5.847, 11.125], [1.516, 6.285, 6.38], [1.95, 0.284, 12.578], [0.556, 0.719, 11.902], [4.183, 9.732, 8.297], [8.276, 0.685, 10.756], [0.881, 2.665, 6.164], [4.234, 6.1, 6.241], [9.299, 8.816, 10.055], [1.927, 5.441, 13.751], [2.932, 8.028, 9.893], [2.626, 6.432, 10.084], [3.01, 3.944, 6.771], [10.464, 6.344, 6.92], [6.355, 4.455, 5.557], [4.367, 0.51, 7.334], [0.844, 6.954, 15.712], [0.591, 0.946, 10.284], [6.409, 6.274, 9.378], [2.219, 2.569, 7.083], [7.271, 3.165, 5.971], [0.372, 2.28, 9.371], [5.518, 7.639, 9.353], [9.401, 7.14, 5.914], [5.075, 1.674, 8.237], [6.091, 1.595, 17.796], [9.366, 10.228, 23.103], [1.847, 9.022, 14.548], [2.845, 9.939, 17.977], [5.865, 8.765, 21.71], [7.549, 2.126, 16.316], [2.365, 0.988, 21.523], [2.366, 3.513, 21.711], [7.616, 1.022, 23.479], [5.842, 6.966, 19.476], [9.425, 4.832, 17.094], [6.63, 4.091, 16.776], [7.614, 7.646, 22.0], [4.114, 6.272, 23.471], [2.641, 7.2, 17.684], [0.492, 3.564, 17.994], [2.366, 10.23, 23.104], [4.117, 9.08, 23.531], [9.364, 0.982, 21.52], [9.297, 6.233, 19.39], [7.431, 5.316, 18.993], [5.659, 6.595, 17.563], [1.975, 2.093, 17.658], [7.01, 8.171, 16.194], [9.905, 4.575, 15.088], [4.116, 1.022, 23.474], [2.366, 8.763, 21.712], [9.7, 8.9, 14.84], [5.866, 6.239, 21.518], [2.464, 5.654, 15.924], [4.115, 2.397, 22.004], [9.365, 3.508, 21.715], [5.866, 4.982, 23.1], [7.612, 3.832, 23.53], [4.114, 7.648, 22.001], [7.562, 5.997, 16.796], [7.614, 9.08, 23.526], [6.098, 0.458, 19.426], [7.679, 7.589, 19.992], [0.617, 3.829, 23.53], [0.377, 4.946, 19.463], [5.866, 10.231, 23.103], [9.367, 8.759, 21.712], [0.613, 6.27, 23.48], [9.575, 0.87, 19.25], [4.414, 5.044, 19.486], [9.369, 6.232, 21.519], [2.378, 1.0, 19.232], [2.36, 6.236, 21.521], [4.116, 3.832, 23.529], [8.839, 6.288, 15.036], [2.493, 6.007, 19.384], [0.615, 7.643, 22.005], [7.395, 2.255, 19.92], [5.489, 4.214, 14.867], [1.035, 0.983, 15.02], [0.616, 9.079, 23.531], [7.615, 6.273, 23.471], [5.168, 4.607, 12.952], [2.365, 4.98, 23.103], [7.614, 2.395, 22.005], [0.677, 7.413, 19.76], [2.245, 4.778, 17.809], [0.616, 2.394, 22.004], [5.865, 3.514, 21.709], [3.953, 7.5, 19.947], [4.249, 1.838, 19.785], [0.631, 2.281, 19.798], [5.868, 0.988, 21.522], [9.366, 4.98, 23.103], [0.613, 1.02, 23.475], [0.758, 10.234, 19.585], [3.696, 4.008, 15.581], [8.115, 9.251, 17.427], [1.054, 3.856, 15.855], [2.447, 2.342, 15.758], [4.453, 8.4, 16.813], [3.902, 6.994, 15.449], [6.483, 5.966, 14.983], [5.62, 9.111, 18.608], [7.599, 7.847, 14.278], [9.942, 10.133, 17.469], [7.9, 0.269, 15.911], [0.93, 8.707, 17.973], [5.66, 9.343, 13.661], [9.828, 0.26, 15.56], [5.352, 0.816, 13.92], [6.063, 2.319, 14.934], [9.04, 7.401, 17.786], [7.921, 10.249, 19.184], [8.806, 3.03, 14.98], [5.872, 3.627, 18.945]]}, "run_times": ["melt and quench of 2 cells with the learned potential PET-MAD, 64 runs (164 atoms): 2,116 to 5,305 s each on 4 vCPUs (AMD EPYC, Intel Xeon).", "r²SCAN relaxation, 128 runs (164 atoms): 418 to 20,547 s each on 16 vCPUs (AMD EPYC, Intel Xeon).", "HSE06 single point, 4 runs (164 atoms): 503 to 865 s each on 16 vCPUs (AMD EPYC, Intel Xeon)."]}